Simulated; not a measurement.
{"formula": "AgI", "space_group": "F-43m", "property": "relaxed structure and ground state", "method": {"name": "LDA", "program": "dft", "in_general": "The crystal is relaxed with density functional theory in a plane-wave PAW code, using LDA, the local density approximation, with spin. DFT starts from a learned potential's guess (PET-MAD or PET-OMat) where that lies near the starting structure, and from the starting structure too where the guess goes far. A few collinear magnetic orders are tried wherever a moment survives, and the relaxation keeps the starting symmetry unless such an order lowers it. All this is at 0 K, for perfectly ordered crystals, without zero-point energy, spin–orbit coupling, a Hubbard U or long-range dispersion forces.", "caveats": ["Spin–orbit coupling, which is left out, may narrow this gap. In our tests on 207 iodides, pooled over methods from PBE and r²SCAN to hybrids and G₀W₀, it took 0.2 eV off the gap in the median, and up to 0.5.", "Its PAW files were made for PBE, and in tests two programs' LDA formation energies typically differed by 0.01 eV per atom, and by 0.02 in oxides."]}, "structure": {"cell": {"a": 6.351}, "sites": [["Ag", "4a", 0, 0, 0], ["I", "4c", 0.25, 0.25, 0.25]], "relaxed_in": "LDA", "starting_structure": "a measured one from the Crystallography Open Database", "before_relaxation": {"space_group": "F-43m", "cell": {"a": 6.499}, "sites": [["Ag", "4a", 0, 0, 0], ["I", "4c", 0.25, 0.25, 0.25]]}}, "values": {"volume_Å3_per_atom": 32.02, "density_g_per_cm3": 6.09, "formation_energy_eV_per_atom": -0.15, "band_gap_eV": 1.06, "least_direct_gap_eV": 1.06, "magnetic_order": "none"}, "measured": ["Measured at an unlisted temperature: a = 6.499 Å (Hull and Keen, Physical Review B, 1999; COD 9011693). The relaxed volume is 6.7% smaller."], "notes_on_the_results": {"notes": ["Relaxed AgI: space group F-43m, 2 atoms in the primitive cell, 32.02 Å³ per atom, 6.09 g/cm³", "Neighbours: Ag has 4 I at 2.75 Å [AgI₄ tetrahedron]. I has 4 Ag at 2.75 Å.", "Formation energy: −0.150 eV per atom, from fcc Ag (space group Fm-3m) and solid I₂ (space group Cmce).", "Magnetism: no moments. No lower state came from starting with parallel or opposed spins.", "Band gap (LDA): 1.06 eV, direct, at Γ. Spin–orbit coupling, which is left out, may narrow this gap. In our tests on 207 iodides, pooled over methods from PBE and r²SCAN to hybrids and G₀W₀, it took 0.2 eV off the gap in the median, and up to 0.5."]}, "run_times": {"this_calculation": ["LDA single point, 5 runs: from 1 s (2 atoms, 5×5×5 k-mesh, spin-polarised) to 2 s (4 atoms, 64 k-points, spin-polarised, light settings) on 4 vCPUs (AMD EPYC), summing to 6 s.", "LDA relaxation (2 atoms, 5×5×5 k-mesh, 5 steps): 3 s on 4 vCPUs (AMD EPYC).", "LDA single point with band energies, 2 runs (2 atoms, 5×5×5 k-mesh): 1 s (bands at 47 k-points) and 1 s (bands at 2 k-points) on 4 vCPUs (AMD EPYC).", "Together these used 44 vCPU-seconds."]}}